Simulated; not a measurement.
{"material": "amorphous Si₉₀Al₁₀ oxynitride with 90% N", "nominal_atomic_percent": {"Al": 4.26, "N": 51.62, "O": 5.74, "Si": 38.38}, "how_its_cells_were_made": "The learned potential PET-MAD-S 1.6 cooled 6 melts of about 101 atoms (starting temperature 3700 to 4300 K) at 81 to 94 K/ps, with its pressure corrected to DFT's, to 45% of their starting temperature, and then to 300 K in a few ps. VASP, in r²SCAN+rVV10 without spin, then relaxed each glass's atoms and volume at 0 K. Springs kept the hot anions from pairing. So fast a quench leaves more disorder than a real glass has, and the composition may really crystallise or unmix.", "cell": "Number 4 of 6. One cell's values scatter about the glass's.", "atoms_in_the_cell": {"Al": 4, "N": 52, "O": 6, "Si": 39}, "structure": {"method": "A learned potential's quench, last relaxed in r²SCAN+rVV10 by our DFT code.", "cubic_cell_side_angstrom": 10.328, "positions_angstrom": {"Al": [[10.25, 4.38, 1.27], [0.18, 1.49, 2.07], [1.96, 10.13, 8.93], [5.84, 5.41, 3.42]], "N": [[10.22, 4.68, 4.4], [7.5, 5.27, 4.97], [9.07, 8.22, 0.76], [1.01, 6.54, 6.42], [4.54, 5.58, 6.66], [0.1, 1.58, 3.91], [5.73, 1.64, 5.17], [5.82, 4.55, 1.75], [6.54, 2.02, 2.61], [2.85, 7.84, 1.17], [6.59, 3.66, 7.48], [8.76, 7.75, 6.39], [3.67, 2.79, 6.37], [3.25, 0.36, 5.28], [10.02, 6.68, 8.87], [3.01, 6.88, 8.68], [1.62, 6.84, 3.54], [10.03, 9.31, 3.0], [5.02, 4.93, 9.45], [5.12, 7.05, 3.01], [0.59, 2.79, 6.45], [3.7, 1.89, 3.0], [1.76, 9.12, 7.52], [0.62, 6.13, 1.03], [9.36, 1.08, 0.62], [8.53, 4.19, 2.28], [1.05, 3.13, 1.93], [9.65, 3.96, 9.91], [5.0, 4.08, 4.23], [2.47, 9.58, 2.83], [2.38, 4.55, 5.31], [5.19, 9.98, 3.4], [2.55, 4.12, 8.26], [7.18, 9.01, 2.55], [8.83, 9.54, 8.75], [5.27, 7.4, 0.17], [8.06, 0.35, 4.3], [8.7, 1.81, 8.4], [7.28, 0.05, 6.88], [8.93, 5.11, 7.29], [6.21, 7.78, 5.22], [3.7, 9.7, 9.75], [0.94, 9.17, 10.31], [8.53, 6.93, 3.51], [9.79, 0.27, 6.33], [3.33, 3.27, 0.55], [4.71, 2.23, 9.07], [8.49, 2.67, 5.76], [3.42, 7.97, 6.06], [7.17, 2.96, 10.29], [0.99, 9.23, 5.03], [5.53, 7.57, 8.09]], "O": [[1.98, 0.92, 1.14], [7.57, 5.87, 9.56], [3.48, 5.63, 1.59], [2.07, 1.55, 8.84], [4.59, 0.26, 7.43], [6.37, 0.25, 9.49]], "Si": [[5.22, 2.48, 3.68], [9.92, 0.03, 4.54], [1.99, 6.52, 1.88], [3.59, 0.26, 3.61], [8.78, 9.38, 7.0], [2.37, 9.53, 1.1], [2.55, 2.41, 1.79], [6.84, 0.31, 3.08], [7.75, 4.18, 6.44], [9.53, 9.76, 10.32], [9.61, 1.83, 6.98], [2.22, 7.48, 7.26], [0.08, 7.41, 0.02], [9.82, 6.59, 7.16], [4.37, 1.28, 6.16], [4.08, 4.29, 5.58], [4.97, 7.29, 6.41], [8.81, 2.47, 9.94], [8.75, 5.19, 3.65], [7.77, 7.06, 5.13], [7.63, 0.42, 8.49], [9.01, 5.24, 9.01], [4.37, 7.18, 1.55], [3.07, 2.77, 9.23], [4.45, 4.48, 0.8], [1.23, 8.6, 3.54], [2.11, 3.46, 6.67], [6.11, 6.46, 9.34], [8.73, 8.32, 2.43], [5.87, 8.44, 3.59], [7.08, 3.39, 1.64], [1.25, 5.72, 4.87], [10.16, 2.97, 4.84], [6.04, 3.35, 8.98], [3.74, 5.36, 8.21], [4.84, 0.55, 9.01], [2.39, 9.43, 5.95], [7.33, 1.19, 5.56], [4.24, 8.04, 9.24]]}}, "density": {"method": "The volume that VASP's r²SCAN+rVV10 gave after the learned potential's quench.", "known_error": "It was 4% from the measured density (root mean square) in 45 oxide glasses and dense films.", "g_per_cm3": 3.06}, "thermal_conductivity": {"method": "Calculated by the harmonic theory of Allen and Feldman, in r²SCAN+rVV10 without spin, by our plane-wave PAW DFT code. That relaxed the cell's atoms again at its volume, to 0.003 eV/Å, and found its force constants by perturbation theory, at 500 eV and Γ. They were interpolated to 4×4×4 wavevectors, with the long-ranged forces of the Born charges. A mode's diffusivity sums its couplings to the others by the heat flux, and we gave that sum's delta function a Gaussian's standard deviation of 1.8 meV, which is four spacings of the lower half of the modes. The modes have Bose–Einstein statistics, and the structure is frozen at every temperature. Anharmonicity, the long free paths of sound waves, any electrons' heat and a film's interfaces are left out.", "known_error": "It usually reads low, and it failed its check on films. For about 55 bulk oxide glasses at room temperature, it gave a median 0.8 of the measured value, and 0.65 to 1.1 for eight in ten. About a quarter of those were measured as diffusivities, which we multiplied by our own heat capacities. For 19 oxide and nitride films the median was 0.8 too, but that range was 0.5 to 1.6, and it predicted the changes between one laboratory's films no better than assuming none. In–Zn and In–Ga–Zn oxides read 0.45 to 0.75, and no oxide of Hf or Zr could be checked. Other temperatures are nearly unchecked, and the cold values can be much lower still, as Si₃N₄'s was at 100 K.", "cautions": ["Some of these results are doubtful; see the notes after them."], "at_300_k_w_per_m_k": 1.41, "along_x_y_and_z_at_300_k_w_per_m_k": [1.28, 1.56, 1.37], "by_temperature_w_per_m_k": {"100 K": 0.502, "150 K": 0.818, "200 K": 1.07, "250 K": 1.26, "300 K": 1.41, "400 K": 1.6, "500 K": 1.72, "600 K": 1.8}, "notes_on_the_results": {"cautions": ["In this cell, halving or doubling the Gaussian changes the value at 100 K by 20%."]}}, "dielectric_response": {"method": "Perturbation theory in r²SCAN+rVV10 by our DFT code, on a shifted 2×2×2 mesh, with the ions' part from the harmonic modes at Γ. One soft mode can dominate that part in a cell.", "known_error": "These weren't themselves checked against measurements. In 356 oxide cells both constants were a median 2% above those of a method in VASP, whose static constant erred by about 25% against measured oxides. That one was 1.6 to 1.8 times too high for five of nine films with much La or Zr, and only 0.4 to 0.6 of the four highest measured constants, those of Nb₂O₅, SrTa₂O₆, LaLuO₃ and a bismuth borate.", "electronic_dielectric_constant": 4.05, "static_dielectric_constant": 8.47, "mean_born_charges_e": {"Al": 2.87, "N": -2.43, "O": -2.1, "Si": 3.27}}, "run_times": ["r²SCAN+rVV10 relaxation, perturbation theory with a field and Allen–Feldman sums in our DFT code (101 atoms): 242 s on 16 vCPUs (AMD EPYC)."]}